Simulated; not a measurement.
{"formula": "Tl2SnO3", "space_group": "Pnma", "property": "elastic stiffness", "method": {"name": "r²SCAN, from the stresses under strains of about 1% with the atoms relaxed, at 0 K", "program": "dft", "known_error": "In our tests of r²SCAN on semiconductors and insulators without moments, the bulk modulus was typically 6% from the measured one (167 crystals), and the shear modulus 4%, mostly too high (57)."}, "notes": ["The constants are the independent ones, in Voigt's notation, with x along a and y in the plane of a and b.", "The first three moduli are a polycrystal's, as Hill's means of Reuss's and Voigt's bounds, and they give the sound speeds and the Debye temperature. The hydrostatic bulk modulus is a single crystal's, in the limit of zero pressure. The minimum conductivity is Cahill's estimate of what vibrations alone would carry in the same solid fully disordered, at high temperature, and isn't the crystal's.", "An elastically stable crystal can still have unstable vibrations.", "The values leave out spin–orbit coupling.", "The remaining notes are on the crystal's structure and ground state.", "The gap in r²SCAN is typically 20 to 30% too narrow, by our tests."], "structure": {"cell": {"a": 10.265, "b": 3.247, "c": 12.603}, "sites": [["Tl", "4c", 0.1416, 0.25, 0.1063], ["Tl", "4c", 0.2975, 0.25, 0.3469], ["Sn", "4c", 0.0348, 0.25, 0.6102], ["O", "4c", 0.049, 0.25, 0.3115], ["O", "4c", 0.2046, 0.25, 0.692], ["O", "4c", 0.3945, 0.25, 0.0123]], "relaxed_in": "r²SCAN", "starting_structure": "a calculated one from the Materials Project"}, "values": {"bulk_modulus_GPa": 45.0, "shear_modulus_GPa": 24.1, "young_modulus_GPa": 61.3, "poisson_ratio": 0.27, "elastically_stable": true, "elastic_constants_GPa": {"C11": 90.9, "C12": 26.7, "C13": 22.4, "C22": 168, "C23": 20.8, "C33": 50.9, "C44": 23.1, "C55": 17.8, "C66": 14.2}, "density_g_per_cm3": 9.1, "hydrostatic_bulk_modulus_GPa": 40.1, "bulk_modulus_bounds_GPa": [40.1, 49.9], "shear_modulus_bounds_GPa": [21.1, 27.0], "universal_anisotropy_index": 1.6, "bulk_over_shear_modulus": 1.87, "young_moduli_along_x_y_z_GPa": [79.1, 156, 44.1], "linear_compressibilities_along_x_y_z_per_TPa": [6.25, 3.02, 15.7], "longitudinal_sound_speed_km_per_s": 2.91, "transverse_sound_speed_km_per_s": 1.63, "mean_sound_speed_km_per_s": 1.81, "debye_temperature_K": 208, "minimum_lattice_thermal_conductivity_W_per_m_K": 0.51}, "ground_state": {"method": "r²SCAN", "program": "dft", "energy_above_hull_meV_per_atom": 0, "magnetic_order": "none"}, "run_times": {"this_property": ["r²SCAN relaxation in a fixed cell for the elastic constants, 2 runs (24 atoms, 60 k-points, 6 steps): 4 s each on one H100 GPU.", "r²SCAN relaxation in a fixed cell for the elastic constants, 2 runs (24 atoms, 60 k-points): 27 s (6 steps) and 27 s (5 steps) on 16 vCPUs (AMD EPYC).", "r²SCAN relaxation in a fixed cell for the elastic constants, 3 runs (24 atoms, 60 k-points): from 29 s (3 steps) to 1.7 min (6 steps) on 4 vCPUs (AMD EPYC), summing to 3.7 min.", "Together these used 29 vCPU-minutes and 8 s of an H100."]}}